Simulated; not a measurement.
{"formula": "MgScVS4", "space_group": "Imma", "property": "band gap and magnetic moments under pressure", "method": {"name": "r²SCAN, from cells of slightly less and more volume with the shape and atoms relaxed, at 0 K", "program": "dft", "known_error": "In our tests of r²SCAN on nine mostly stiff crystals without moments, the gap's dE/d ln V was on average 1.0 eV from the measured one and its dE/dP 7 meV per GPa, though a soft crystal's error per GPa can be many times that, and those tests say nothing of a magnet's slopes."}, "notes": ["The remaining notes are on the crystal's structure and ground state.", "r²SCAN can choose the wrong magnetic order, or give one to a crystal that really has none."], "caution": "The crystal's structure or ground state is in some doubt; see the notes after the results.", "values": {"gap_slope_with_pressure_meV_per_GPa": -27.4, "gap_slope_with_log_volume_eV": 2.16, "least_direct_gap_slope_with_log_volume_eV": 2.04, "log_moment_slope_with_log_volume": 0.26, "hydrostatic_bulk_modulus_GPa": 78.8}, "structure": {"cell": {"a": 7.425, "b": 7.45, "c": 10.346}, "sites": [["Mg", "4e", 0, 0.25, 0.6261], ["Sc", "4a", 0, 0, 0], ["V", "4c", 0.25, 0.25, 0.25], ["S", "8h", 0, 0.0276, 0.2478], ["S", "8i", 0.2372, 0.25, 0.0132]], "relaxed_in": "r²SCAN", "starting_structure": "a calculated one from the Alexandria database"}, "ground_state": {"method": "r²SCAN", "program": "dft", "energy_above_hull_meV_per_atom": 42, "band_gap_eV": 0.46, "magnetic_order": "antiferromagnetic"}, "notes_on_the_results": {"notes": ["With 2% less and more volume (steps of 0.02 in ln V), and the shape and atoms relaxed, in the same magnetic order, the pressure changes by +1.64 and −1.51 GPa, which is a bulk modulus of 78.8 GPa. Each 1% of volume changes a by 0.33%, b by 0.28% and c by 0.39%.", "The r²SCAN gap changes by −44 meV when squeezed and by +42 meV when stretched, so dE/d ln V is 2.16 eV and dE/dP is −27.4 meV per GPa.", "The least direct gap changes by −41 meV when squeezed and by +40 meV when stretched, so its dE/d ln V is 2.04 eV and its dE/dP is −25.9 meV per GPa.", "The integral of the spin density's size, which is 0.33 μB per atom, changes by −0.53% when squeezed and by +0.52% when stretched, so d ln m/d ln V is 0.26.", "The remaining notes are on the crystal's structure and ground state.", "In its magnetic order, a distortion strains the crystal by up to 0.9% and shifts atoms by up to 0.03 Å, which is averaged out in the structure that is given.", "Without a U, the gap in r²SCAN of a compound with moments on an open d shell can be several times too narrow."]}, "run_times": {"this_property": ["r²SCAN relaxation in a fixed cell, 9 runs (28 atoms, 72 k-points, spin-polarised): from 45 s (3 steps) to 2.0 min (4 steps) on 16 vCPUs (AMD EPYC), summing to 12 min.", "r²SCAN single point with band energies, 3 runs (28 atoms, 72 k-points, bands at 16 k-points, spin-polarised): 50 to 76 s each on 16 vCPUs (AMD EPYC), summing to 3.0 min.", "Together these used 4.1 vCPU-hours."]}}